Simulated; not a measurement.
{"formula": "YBi2MnO6", "space_group": "P1", "property": "magnetocrystalline anisotropy and orbital moments", "method": {"name": "r²SCAN with spin–orbit coupling, in the projected form, by second variation", "program": "dft", "known_error": "Our tests hardly cover such a crystal, and so don't give its error. r²SCAN has no unique form for spins that can tilt. On 60 random magnets with small cells, in the DFT code but with older PAW data and coarser k-meshes, the spin–orbit part in its multicollinear form, which we trust less, differed from the projected form's by a median of 21%, and had the other sign for 6. In the projected form, second variation came within 10% of self-consistent runs for 56 of the 58 of those that had both."}, "notes": ["These values belong to the calculated collinear order, which may well not be the real one, and another order would have others.", "The anisotropy field is 2K/M, the magnetic hardness is √(K/μ₀M²), and the bound on the energy product is for a coercivity as large as that field.", "With so heavy an element, second variation can be a third off a self-consistent result.", "None of the insulators with first-row d³ or high-spin d⁵ ions that we set against measurement had a measured anisotropy over 0.3 meV per magnetic atom. Where the calculated one was larger, PBE and r²SCAN have differed by as much as a factor of two or three.", "The anisotropy is for 0 K, and includes the dipolar energy. We haven't tested the orbital moments against measurements.", "An element's sites are numbered as they come in the structure.", "The remaining notes are on the crystal's structure and ground state.", "In our tests on oxides, the gap in r²SCAN with a U missed measured ones by 0.5 eV on average, and was about as often too wide as too narrow.", "r²SCAN+U can choose the wrong magnetic order, or give one to a crystal that really has none."], "caution": "Some of these results are doubtful; see the notes after them.", "values": {"anisotropy_constant_MJ_per_m3": 0.85, "anisotropy_energy_meV_per_magnetic_atom": 0.77, "easy_axis": "[0.71 0.60 1]", "hard_axis": "[−0.22 1 −0.13]", "direction_is_clear_of_the_known_error": null, "anisotropy_field_T": 6.7, "magnetic_hardness_parameter": 3.23, "bound_on_the_energy_product_kJ_per_m3": 20, "spin_magnetisation_T": 0.32, "orbital_moments_μB": {"spins along [0.71 0.60 1]": {"Mn": -0.026, "O2": 0.002}, "spins along [1 −0.06 −0.40]": {"Mn": -0.004, "O2": 0.0}}}, "structure": {"cell": {"a": 5.543, "b": 5.789, "c": 6.037, "alpha": 118.32, "beta": 117.33, "gamma": 90.26}, "sites": [["Y", "1a", 0, 0, 0], ["Bi", "1a", 0.2503, 0.829, 0.549], ["Bi", "1a", 0.7973, 0.3465, 0.5756], ["Mn", "1a", 0.4947, 0.465, 0.9579], ["O", "1a", 0.1418, 0.157, 0.46], ["O", "1a", 0.1974, 0.6372, 0.9675], ["O", "1a", 0.3363, 0.1717, 0.9736], ["O", "1a", 0.6321, 0.6754, 0.8476], ["O", "1a", 0.7343, 0.2431, 0.8763], ["O", "1a", 0.8411, 0.6943, 0.4867]], "relaxed_in": "r²SCAN+U (U = 1.7 eV on Mn)", "starting_structure": "a calculated one from the Alexandria database"}, "ground_state": {"method": "r²SCAN+U", "program": "dft", "energy_above_hull_meV_per_atom": 90, "magnetic_order": "ferromagnetic", "kind_of_order_is_decided_in_this_method": false}, "notes_on_the_results": {"notes": ["These values may be far off, even in sign, since it is an insulator whose Mn has 4 of one spin's d orbitals, and none of the other's, over 80% full.", "Spin–orbit coupling is added to the collinear state by second variation. In r²SCAN the spin moments within atomic spheres are Mn 3.27, O1 0.05, O6 0.04 μB. This calculation leaves out the U, so its moments and gap differ from the ground state's. Without spin–orbit coupling, and on a rough k-mesh, the gap is about 1.7 eV.", "The easiest direction comes out as [0.71 0.60 1]. Spins along [1 −0.06 −0.40] cost 0.77 meV per magnetic atom more, and along [−0.22 1 −0.13], the hardest, 0.83. The barrier between the first two is K = 0.85 MJ/m³, to within about 0.01 from the k-points and their smearing.", "In meV per magnetic atom, the energy along [1 −0.06 −0.40] less that along [0.71 0.60 1] is made of +0.78 from spin–orbit coupling in second variation and +0.00 from the dipolar fields between the atoms (without a sample's shape). Half the change in each element's spin–orbit energy is Y +0.01, Bi +0.08, Mn +0.72, O −0.03. That splits what two elements cause together equally between them, and would add up to the first part if second order were exact.", "Orbital moments are means over a site's atoms, projected on orthogonalised (Löwdin) atomic orbitals, in second variation, and positive where parallel to the atom's spin.", "The dipolar part is summed over the spin density of the run without spin–orbit coupling. It leaves out each atom's field on itself, taking an atom to be all the points that lie nearest to it. With touching spheres as the atoms, it would be +0.02 meV per magnetic atom, in place of +0.00.", "In its projected form, r²SCAN sees the spin density only along the direction that is being tested, so a tilt of the spins away from that direction has no exchange field.", "The finest k-mesh has 512 points, with a smearing of 0.05 eV. The directions are compared by their free energies at that smearing. The PAW data and the cutoff, of 594 eV, are the defaults of the DFT code.", "The remaining notes are on the crystal's structure and ground state.", "The magnetic order is undecided, since the lowest states are too close to rank with confidence.", "The gap depends on the order: in r²SCAN+U and on the same k-points, another state, with opposed spins and no net moment, has a gap that is 0.08 eV wider."]}, "run_times": {"this_property": ["r²SCAN single point (10 atoms, 4×4×4 k-mesh, spin-polarised): 53 s on 4 vCPUs (Intel Xeon).", "NumPy and SciPy, dipolar sum over the spin density: 10 s on 4 vCPUs (Intel Xeon).", "r²SCAN single point with force-theorem magnetic anisotropy, continued from the converged state (10 atoms, 4×4×4 k-mesh, 8×8×8 k-mesh for the non-self-consistent bands, spin-polarised): 12 min on 4 vCPUs (Intel Xeon).", "Together these used 52 vCPU-minutes."]}}